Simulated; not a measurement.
{"formula": "Li2GeO3", "space_group": "Cmc2_1", "property": "the electronic and static permittivities, Born charges and optical vibrations at Γ", "method": {"name": "the dielectric response, starting from the crystal as relaxed in PBE+D3", "program": "our DFT code", "run_in": "PBE+D3", "as_run": ["Our DFT code calculated the response to a field and the vibrations at Γ by perturbation theory in PBE+D3, for the relaxed crystal."], "by_quantity": ["birefringence: PBE+D3, of the electrons alone, at long wavelengths; in size", "refractive index: PBE+D3, of the electrons alone, at long wavelengths"], "in_general": "Perturbation theory gives the electronic permittivity and, except in most magnets, the Born charges. Where it can't take the ground state's functional, another stands in. Harmonic vibrations give the ions' part. Against measurements, r²SCAN's electronic permittivity was typically 5% off (HSE06's 2%), at worst 31% high or 66% low, and the top frequency 3%. Across 120 crystals, r²SCAN's static permittivity was typically 4% off below 20, and 21% above. Our DFT code gives the electrons' response and force constants. A repeat uses VASP. Our own scripts take slopes where runs give only forces or Berry phases, impose symmetry and sum rules, find the modes, and apply Gonze and Lee's formulas."}, "notes": ["Our DFT code calculated the response to a field and the vibrations at Γ by perturbation theory in PBE+D3, for the relaxed crystal."], "structure": {"cell": {"a": 9.569, "b": 5.445, "c": 4.872}, "sites": [["Li", "8b", 0.1751, 0.1588, 0], ["Ge", "4a", 0, 0.3196, 0.4906], ["O", "4a", 0, 0.3614, 0.8651], ["O", "8b", 0.1549, 0.1796, 0.3954]], "relaxed_in": "PBE+D3", "starting_structure": "a measured one from the Crystallography Open Database"}, "values": {"electronic_permittivity": 3.06, "static_permittivity": 6.7, "refractive_index": 1.749, "birefringence": 0.048, "lowest_optical_vibration_at_Γ_in_cm⁻¹": 149, "highest_vibration_at_Γ_without_the_longitudinal_shift_in_cm⁻¹": 780, "highest_vibration_at_Γ_with_the_longitudinal_shift_in_cm⁻¹": 871}, "notes_on_the_results": {"notes": ["Electronic permittivity ε∞, with the ions held: 3.00 along a, 3.01 along b and 3.17 along c, with a mean of 3.06. Well below the gap and above the vibrations, the mean gives a refractive index of 1.749, and the birefringence is 0.048.", "Born charges in e, as means over directions: Li +1.04, Ge +3.03 (principal values +2.73, +3.00 and +3.36), O1 −1.83 (principal values −2.77, −1.57 and −1.16), O2 −1.64 (principal values −2.01, −1.47 and −1.43). For a shift and a field along c they are +1.02, +3.36, −2.42 and −1.49.", "Static permittivity, with the ions free and the cell held: 5.90 along a, 6.29 along b and 7.93 along c, with a mean of 6.71. Of the 3.65 that the ions add to the mean, 0.52 comes from the vibration at 346 cm⁻¹ (kinetic energy 69% Li, 17% O and 14% Ge), 0.35 from that at 440 cm⁻¹ (74% Li and 26% O) and 0.33 from that at 373 cm⁻¹ (65% Li and 34% O). The lowest vibration that adds 0.1 or more is at 257 cm⁻¹ (41% O, 34% Ge and 25% Li), and adds 0.15. The polar vibrations' mean frequency, weighted by what each adds and taken over inverse squares, is 404 cm⁻¹.", "Optical vibrations at Γ, without the longitudinal shift, run from 149 to 780 cm⁻¹, and number 33. The lowest one's kinetic energy is 62% Ge and 32% O, and the highest one's 79% O and 21% Ge. With the field that a long polar wave brings, the highest frequency in any direction is 871 cm⁻¹, and that vibration's kinetic energy is 74% O and 19% Ge."]}, "run_times": {"this_calculation": ["Our DFT code, PBE+D3 DFPT Γ-point phonons, permittivity and Born charges with their ground state (12 atoms, 96 k-points, 384-point k-mesh for the field's response in a reduced basis): 51 s on 16 vCPUs (Intel Xeon)."]}}